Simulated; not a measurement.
{"formula": "Mo5Ge3", "space_group": "I4/mcm", "property": "phonon spectrum", "method": {"name": "harmonic phonons by finite displacements in r²SCAN", "program": "The DFT code for the forces and phonopy 4.13 for the interpolation, with our own scripts for the force constants and sums", "known_error": "In our tests on crystals that r²SCAN makes metals without moments, the entropy at 298 K was typically 2% from the measured one and at worst 13% too low (13 crystals), the highest optical frequency at Γ, without any longitudinal shift, typically 4% and at worst 14% (14), and the zone's boundary wasn't tested."}, "notes": ["The force constants are from frozen waves at 8 distinct wavevectors, on a superlattice that is at least 19 Å across.", "The electrons are smeared by 0.15 eV, which weakens any anomaly that comes from the Fermi surface.", "The sums over the modes are given whether or not the crystal survives to each temperature, and leave out anharmonicity, thermal expansion and the electrons' part.", "The k-points can move a metal's low modes far: in our tests a denser mesh raised one by half in one metal, and made a large imaginary one real in another.", "An instability that the Fermi surface causes between the calculated wavevectors could be missed, as could a weak one to a uniform strain.", "The Debye temperature is that of a Debye spectrum with the same mean frequency, and can lie far from the usual one, which rests on the sound waves.", "The dispersion's lines are in the reciprocal axes of the conventional cell, and run from Γ up to the wave that doubles the primitive cell. A point with * is interpolated, which is least sure for the lowest branches, and can make a real mode imaginary.", "Wavevectors q are in the reciprocal axes of the conventional cell. After ≡ comes the shortest equivalent one."], "structure": {"cell": {"a": 9.847, "c": 4.958}, "sites": [["Mo", "4b", 0, 0.5, 0.25], ["Mo", "16k", 0.0775, 0.23, 0], ["Ge", "4a", 0, 0, 0.25], ["Ge", "8h", 0.1678, 0.6678, 0]], "relaxed_in": "r²SCAN", "starting_structure": "a calculated one from the Materials Project"}, "values": {"has_imaginary_modes": false, "highest_frequency_cm-1": 326, "optical_frequencies_at_gamma_cm-1": [107, 107, 110, 110, 111, 124, 130, 140, 144, 144, 147, 151, 151, 152, 153, 155, 157, 157, 159, 174, 182, 188, 189, 192, 192, 194, 196, 196, 203, 208, 208, 232, 237, 239, 239, 248, 248, 255, 255, 274, 285, 291, 292, 292, 326], "frequencies_at_zone_boundary_cm-1": {"q = (1/2, 1/2, 0)": [65, 70, 70, 74, 111, 112, 122, 125, 130, 133, 135, 138, 140, 142, 144, 145, 152, 152, 154, 159, 166, 166, 167, 168, 169, 173, 176, 186, 192, 194, 195, 209, 213, 216, 224, 228, 235, 238, 246, 255, 256, 256, 261, 276, 289, 297, 299, 324], "q = (0, 0, 1) ≡ (1, 0, 0)": [81, 91, 95, 95, 100, 100, 104, 111, 111, 123, 131, 139, 141, 141, 141, 144, 144, 147, 164, 164, 166, 174, 176, 179, 181, 183, 183, 185, 192, 193, 197, 197, 209, 209, 212, 231, 231, 243, 243, 244, 247, 247, 262, 273, 299, 299, 307, 321], "q = (1/2, 0, 1/2)": [103, 103, 109, 109, 112, 112, 117, 117, 125, 125, 129, 129, 140, 140, 142, 142, 147, 147, 155, 155, 162, 162, 172, 172, 185, 185, 195, 195, 204, 204, 220, 220, 228, 228, 234, 234, 242, 242, 254, 254, 260, 260, 268, 268, 291, 291, 297, 297]}, "dispersion_cm-1": {"(ζ, 0, 0)": {"ζ = 0": [0, 0, 0, 107, 107, 110, 110, 111, 124, 131, 140, 144, 144, 147, 151, 151, 153, 153, 155, 157, 157, 159, 174, 182, 188, 189, 192, 192, 194, 196, 196, 203, 208, 208, 232, 237, 239, 239, 248, 248, 255, 255, 274, 285, 291, 292, 292, 326], "ζ = 1/2*": [52, 57, 98, 102, 104, 105, 107, 122, 122, 122, 124, 137, 138, 141, 145, 146, 151, 152, 161, 161, 164, 168, 171, 176, 177, 181, 188, 189, 190, 197, 202, 204, 209, 214, 218, 232, 236, 240, 244, 247, 248, 261, 268, 276, 293, 295, 302, 324], "ζ = 1": [81, 91, 95, 95, 100, 100, 104, 111, 111, 123, 131, 139, 141, 141, 141, 144, 144, 147, 164, 164, 166, 174, 176, 179, 181, 183, 183, 185, 192, 193, 197, 197, 209, 209, 212, 231, 231, 243, 243, 244, 247, 247, 262, 273, 299, 299, 307, 321]}, "(ζ, ζ, 0)": {"ζ = 0": [0, 0, 0, 107, 107, 110, 110, 111, 124, 131, 140, 144, 144, 147, 151, 151, 153, 153, 155, 157, 157, 159, 174, 182, 188, 189, 192, 192, 194, 196, 196, 203, 208, 208, 232, 237, 239, 239, 248, 248, 255, 255, 274, 285, 291, 292, 292, 326], "ζ = 1/4*": [36, 37, 76, 95, 96, 114, 115, 118, 125, 128, 128, 138, 143, 145, 149, 150, 150, 154, 156, 158, 164, 172, 175, 175, 178, 181, 182, 190, 190, 194, 201, 204, 210, 212, 227, 234, 237, 240, 242, 248, 258, 258, 268, 280, 291, 293, 297, 325], "ζ = 1/2": [65, 70, 70, 74, 111, 112, 122, 125, 130, 133, 135, 138, 140, 142, 144, 145, 152, 152, 154, 159, 166, 166, 167, 168, 169, 173, 176, 186, 192, 194, 195, 209, 213, 216, 224, 228, 235, 238, 246, 255, 256, 256, 261, 276, 289, 297, 299, 324]}, "(0, 0, ζ)": {"ζ = 0": [0, 0, 0, 107, 107, 110, 110, 111, 124, 131, 140, 144, 144, 147, 151, 151, 153, 153, 155, 157, 157, 159, 174, 182, 188, 189, 192, 192, 194, 196, 196, 203, 208, 208, 232, 237, 239, 239, 248, 248, 255, 255, 274, 285, 291, 292, 292, 326], "ζ = 1/2*": [91, 91, 109, 110, 110, 113, 113, 121, 125, 131, 134, 134, 137, 138, 138, 138, 143, 143, 155, 157, 163, 170, 180, 180, 182, 190, 194, 194, 199, 204, 215, 215, 232, 232, 239, 240, 240, 241, 241, 254, 254, 258, 262, 277, 285, 297, 298, 298], "ζ = 1": [81, 91, 95, 95, 100, 100, 104, 111, 111, 123, 131, 139, 141, 141, 141, 144, 144, 147, 164, 164, 166, 174, 176, 179, 181, 183, 183, 185, 192, 193, 197, 197, 209, 209, 212, 231, 231, 243, 243, 244, 247, 247, 262, 273, 299, 299, 307, 321]}}, "density_of_states": {"bin_width_cm-1": 20, "percent_of_modes": [0, 0, 1, 1, 3, 10, 12, 14, 10, 11, 6, 9, 9, 5, 6, 2, 0]}, "mean_frequency_cm-1": 185, "mean_frequency_by_element_cm-1": {"Mo": 174, "Ge": 203}, "debye_temperature_of_the_mean_frequency_K": 355, "widest_gap_cm-1": 0, "zero_point_energy_meV_per_atom": 34.4, "vibrational_free_energy_meV_per_atom": {"50 K": 34, "100 K": 32, "200 K": 16, "298 K": -11, "600 K": -134, "1000 K": -358}, "vibrational_entropy_J_per_K_mol_atoms": {"50 K": 1.9, "100 K": 8.6, "200 K": 21.3, "298 K": 30.2, "600 K": 47.0, "1000 K": 59.6}, "isochoric_heat_capacity_J_per_K_mol_atoms": {"50 K": 5.2, "100 K": 14.5, "200 K": 21.4, "298 K": 23.2, "600 K": 24.5, "1000 K": 24.8}, "isochoric_specific_heat_at_298_K_J_per_g_K": 0.266, "mean_on_site_force_constant_N_per_m": {"Mo": 188, "Ge": 197}, "rms_displacement_along_one_axis_at_298_K_Å": {"Mo": 0.062, "Ge": 0.065}, "rms_displacement_along_one_axis_at_0_K_Å": {"Mo": 0.034, "Ge": 0.037}, "rms_displacement_by_axis_at_298_K_Å": {"Mo": {"c": 0.064, "perpendicular to c": 0.061}, "Ge": {"c": 0.071, "perpendicular to c": 0.061}}}, "ground_state": {"method": "r²SCAN", "program": "dft", "energy_above_hull_meV_per_atom": 47, "magnetic_order": "none"}, "notes_on_the_results": {"notes": ["The zone's boundary is listed only where a wave doubles the cell. The softest mode there has 71% of its kinetic energy on Mo and 29% on Ge, and moves the atoms mostly along c. Ge moves furthest.", "The spectrum has no gap wider than 6 cm⁻¹."]}, "run_times": {"this_property": ["r²SCAN single point (16 atoms, 384 k-points): 39 s on 4 vCPUs (AMD EPYC).", "r²SCAN single point, 64 runs: from 48 s (16 atoms, 384 k-points) to 11 min (96 atoms, 64 k-points) on 16 vCPUs (AMD EPYC), summing to 5.2 h.", "phonopy, phonon spectrum and thermal properties from given force constants (16 atoms): 2 s on 4 vCPUs (AMD EPYC).", "phonopy, phonon density of states from given force constants (16 atoms): 3 s on 4 vCPUs (AMD EPYC).", "phonopy, phonon dispersion from given force constants (16 atoms): 2 s on 4 vCPUs (AMD EPYC).", "Together these used 84 vCPU-hours."]}}